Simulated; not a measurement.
{"formula": "MnFeAl2", "space_group": "I4/mmm", "property": "altermagnetism and spin splitting", "method": {"name": "r²SCAN", "program": "dft", "known_error": "Its classing of a given order agreed with a second analysis for all 137 antiferromagnets in our tests, so it is as sure as the calculated order and structure."}, "notes": ["These values belong to the calculated collinear order, which may well not be the real one, and another order would have others.", "In the calculated order, spins are parallel out to 2.69 Å, and opposed in all of the Fe–Mn pairs at 3.69 Å and in none of the Fe–Fe pairs at 3.81 Å. The real crystal's pattern can be another.", "The remaining notes are on the crystal's structure and ground state.", "r²SCAN can give a metal moments that are too large, or that the real one lacks, and can choose the wrong order."], "values": {"is_altermagnet": false, "largest_spin_moment_within_a_sphere_μB": 3.24}, "structure": {"cell": {"a": 3.808, "c": 7.377}, "sites": [["Mn", "2a", 0, 0, 0], ["Fe", "2b", 0, 0, 0.5], ["Al", "4d", 0, 0.5, 0.25]], "relaxed_in": "r²SCAN", "starting_structure": "a calculated one from the Alexandria database"}, "ground_state": {"method": "r²SCAN", "program": "dft", "energy_above_hull_meV_per_atom": 0, "magnetic_order": "antiferromagnetic"}, "notes_on_the_results": {"notes": ["It isn't an altermagnet, since a translation takes one spin's atoms to the other's, which makes the two spins' bands the same at every k-point. None of the orders that were searched is one."]}}